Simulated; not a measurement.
{"formula": "Nb5Mn4P4", "space_group": "I4/m", "property": "surface energy and work function", "of": {"face": "(1 1 0)", "terminations": ["Mn, with Mn at 0.37 Å beneath it as cut", "NbMnP, with P at 0.88 Å beneath it as cut"]}, "method": {"name": "r²SCAN on a slab", "program": "dft", "known_error": "In our r²SCAN tests on four faces of Fe and Ni, work functions were 0.25 to 1.0 eV too low, and Fe's mean surface energy matched measurement; other magnets' are untested."}, "notes": ["The slab was started in the crystal's magnetic order, and no other was tried at the face.", "The surface stress is rough: in our test on one face of a metal, it went from 0.8 to 1.9 N/m with the mesh and the thickness.", "The moments are sizes, for each element's outermost atoms, however deep those lie. Each is within a sphere whose radius is about 0.4 of its atom's shortest bond, so a change in that bond at the face changes the value by that alone.", "The cut breaks 19.9 Mn–Mn (2.52 to 2.59 Å), 15.9 Nb–Mn (2.84 to 2.97 Å), 11.9 Mn–P (2.30 to 2.35 Å), 8.0 Nb–Nb (3.18 Å) and 8.0 Nb–P (2.70 Å) bonds per nm², for the two new faces together.", "The slab's two sides differ, so its energy and stress are their means, and any pair of numbers is in the order of the terminations.", "The slab is bare and stoichiometric. A learned potential (PET-OMat) chose its cut and starting positions, from which r²SCAN relaxed it, with its middle held. A reconstruction may have been missed, and no other thickness was tried.", "The remaining notes are on the crystal's structure and ground state.", "r²SCAN can give a metal moments that are too large, or that the real one lacks, and can choose the wrong order."], "caution": "The crystal's structure or ground state is in some doubt; see the notes after the results.", "values": {"mean_surface_energy_J_per_m2": 1.9, "work_function_eV": [3.55, 3.68], "mean_tensile_surface_stress_averaged_over_directions_N_per_m": 1.1, "outer_atoms_move_out_from_slab_middle_A": [{"Mn": 0.2}, {"P": 0.08, "Nb": -0.32, "Mn": 0.01}], "moment_within_spheres_of_topmost_atoms_μB": [{"Mn": 4.2}, {"Mn": 3.27}], "their_moment_within_spheres_in_the_crystal_μB": [{"Mn": 2.04}, {"Mn": 2.4}]}, "structure": {"cell": {"a": 10.09, "c": 3.522}, "sites": [["Nb", "2a", 0, 0, 0], ["Nb", "8h", 0.301, 0.3722, 0], ["Mn", "8h", 0.102, 0.5799, 0], ["P", "8h", 0.0588, 0.2523, 0]], "relaxed_in": "r²SCAN", "starting_structure": "a guess, made by putting other elements into another crystal's structure, and relaxing or resizing it with learned potentials", "slab": {"atoms": 26, "thickness_A": 14.3, "surface_cell": {"a": 3.52, "b": 7.35, "gamma": 76.1}}}, "ground_state": {"method": "r²SCAN", "program": "dft", "energy_above_hull_meV_per_atom": 8, "magnetic_order": "antiferromagnetic"}, "notes_on_the_results": {"notes": ["Another cut of this face gives 2.21 J/m², as the mean of its two sides.", "Another cut of this face gives 2.71 J/m².", "The remaining notes are on the crystal's structure and ground state.", "In its magnetic order, a distortion strains the crystal by up to 0.5% and shifts atoms by up to 0.03 Å, which is averaged out in the structure that is given."]}, "run_times": {"this_property": ["The learned potential PET-OMat, first guess at the structure, which DFT may not use (26 atoms): 12 s on 4 vCPUs (AMD EPYC).", "The learned potential PET-OMat, screening and relaxations of candidate slabs, 4 runs: from 51 s (at most 96 atoms, 1 face) to 1.8 min (at most 125 atoms, 3 faces) on 16 vCPUs, summing to 5.4 min.", "r²SCAN relaxation in a fixed cell, 5 runs (spin-polarised, cell with vacuum): from 2.2 min (26 atoms, 55 k-points, 6 steps) to 8.8 min (78 atoms, 22 k-points, 7 steps) on 16 vCPUs, summing to 28 min.", "r²SCAN single point, 10 runs (spin-polarised): from 92 s (26 atoms, 672 k-points) to 7.8 min (78 atoms, 48 k-points, cell with vacuum) on 16 vCPUs (AMD EPYC), summing to 34 min.", "Together these used 18 vCPU-hours.", "These runs were for 5 cuts of its faces together."]}}